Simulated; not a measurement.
{"formula": "KCoI3", "space_group": "P6_3/mmc", "property": "refractive index and optical absorption", "method": {"name": "r²SCAN+U+rVV10 by independent particles, moved to HSE06's gap, without excitons, local fields, phonons or spin–orbit coupling", "program": "dft", "known_error": "We have no test on magnets, and in our tests on 54 other crystals with direct gaps over 1.2 eV, it missed the refractive index measured below the gap by 3% on average."}, "notes": ["In a magnet one shift for all transitions is crude, and those within an ion's own shell, which colour many such crystals, are missing. Its magnetic order, with its orbitals, has less symmetry than the given structure, and so adds to any difference between polarisations. Domains, or warmth, would average that part out. If p, d or f levels of I form a band edge, spin–orbit coupling mixes them, which can brighten a weak or forbidden transition, though not one that parity forbids, and can shrink the spread between polarisations.", "The onsets share the error of HSE06's gap. In our tests on 44 magnetic insulators of 3d metals, HSE06 missed the measured gap, mostly an edge of absorption, by 0.7 eV on average, and was usually too wide.", "The remaining notes are on the crystal's structure and ground state.", "In our tests on five chlorides and bromides, the gap in r²SCAN with a U was up to 1.5 eV too narrow.", "With spin–orbit coupling a gap in r²SCAN+U+rVV10 is usually too narrow, so it needn't be nearer the real one than the gap without.", "r²SCAN+U+rVV10 can choose the wrong magnetic order, or give one to a crystal that really has none."], "caution": "Some of these results are doubtful; see the notes after them.", "values": {"refractive_index_at_long_wavelengths": 2.04, "electronic_permittivity": 4.16, "refractive_index_at_589_nm": 2.14, "refractive_index_at_589_nm_by_polarisation": {"across c": 2.13, "along c": 2.15}, "birefringence_at_long_wavelengths": 0.019, "birefringence_at_589_nm": 0.02, "abbe_number": 12, "onset_of_direct_absorption_at_1_per_μm_eV": 2.97, "onset_above_band_gap_eV": 0.2, "onset_of_direct_absorption_at_10_per_μm_eV": 3.23, "direct_absorption_at_589_nm_per_μm": 0, "efficiency_of_an_ideal_solar_cell_0.5_μm_thick_by_direct_absorption_percent": 4.7}, "structure": {"cell": {"a": 7.908, "c": 6.64}, "sites": [["K", "2c", "1/3", "2/3", 0.25], ["Co", "2a", 0, 0, 0], ["I", "6h", 0.8345, 0.669, 0.25]], "relaxed_in": "r²SCAN+U+rVV10 (U = 2.3 eV on Co)", "starting_structure": "a guess, made by putting other elements into a structure that a learned potential had relaxed, and scaling its cell"}, "ground_state": {"method": "r²SCAN+U+rVV10", "program": "dft", "energy_above_hull_meV_per_atom": 71, "magnetic_order": "antiferromagnetic"}, "notes_on_the_results": {"notes": ["Every transition is moved up by 0.88 eV, which makes the least direct gap 2.79 eV, as in HSE06. That is also its band gap, to within 0.02 eV.", "The transition across r²SCAN+U+rVV10's least direct gap is forbidden or nearly so: its Kane energy 2|p|²/m is under 0.01 eV. The first transition at that point whose mean Kane energy is 1 eV or more lies 2.23 eV higher.", "Some polarisation reaches 1 per μm at 2.94 eV, and at 3.16 eV all of them do, a spread of 0.21 eV. By axis, it is first reached at 2.96 eV across c and 3.16 eV along c.", "Up to 10 eV, the mean ε₂, smoothed by 0.1 eV, has peaks of 2.3 at 3.8 eV, 2.9 at 5.9 eV and 7.6 at 7.6 eV.", "Sunlight (AM1.5G) offers 3.3 mA/cm² above the band gap of 2.77 eV, of which a film 500 nm thick on a mirror, with no reflection at its front, absorbs 2.1. With only the radiative loss of a perfect absorber with that gap, a film's efficiency would be 4.7%.", "The order of its spins splits polarisations that the given structure makes alike, so the spread of the onsets is unsure, and the birefringence may owe something to that order.", "Spin–orbit coupling, which is left out, narrows the band gap by an estimated 0.11 eV, and may move the onsets by as much. The Abbe number would be lower, with the edge so near to blue light.", "The remaining notes are on the crystal's structure and ground state.", "In rougher runs, whose k-points may differ, another magnetic order lies only 0.8 meV per Co above the one that is given, and has a gap in r²SCAN+U+rVV10 that is about 0.6 eV narrower.", "The ground state's band edges weren't searched for again with spin–orbit coupling, so its gap with that may be too wide."]}, "run_times": {"this_property": ["HSE06 single point with band energies (20 atoms, 18 k-points, bands at 6 k-points, spin-polarised): 3.1 min on 32 vCPUs (Intel Xeon).", "r²SCAN+U+rVV10 single point with independent-particle optics (20 atoms, 108 k-points, 296 bands, k·p interpolation between the k-points, spin-polarised): 6.5 min on 16 vCPUs (Intel Xeon).", "r²SCAN+U+rVV10 single point with independent-particle optics (20 atoms, 108 k-points, 1 k-point for the optics, 61 empty bands, spin-polarised): 3.2 min on 16 vCPUs (Intel Xeon).", "Together these used 4.3 vCPU-hours."]}}